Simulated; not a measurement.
{"formula": "Pd2HfIn", "space_group": "Fm-3m", "property": "phonon-limited electrical resistivity", "method": {"name": "An attempt at harmonic phonons and their coupling to the electrons by linear response in PBEsol, with spin–orbit coupling", "program": "dft", "known_error": "In our tests on 16 heavy metals it gave 0.6 to 1.3 times the measured resistivities, and typically 0.85 times."}, "notes": ["The second relaxation has no spin–orbit coupling.", "It's in PBEsol since the DFT code's linear response in r²SCAN doesn't take spin–orbit coupling."], "structure": {"cell": {"a": 6.546}, "sites": [["Pd", "8c", 0.25, 0.25, 0.25], ["Hf", "4a", 0, 0, 0], ["In", "4b", 0.5, 0.5, 0.5]], "relaxed_in": "r²SCAN", "starting_structure": "a calculated one from the Materials Cloud three-dimensional crystals database, as copied in the data set Massive Atomic Diversity"}, "values": {"resistivity_300K_microohm_cm": null}, "ground_state": {"method": "r²SCAN", "program": "dft", "energy_above_hull_meV_per_atom": 0, "magnetic_order": "none"}, "notes_on_the_results": {"notes": ["No value is given. Its phonons are real at the calculated wavevectors but come out imaginary between them, as they do in a crystal that is nearly unstable, or on a mesh that is too coarse. One such is 1.9i meV, at q = (0.58, 0.58, 0) in the reciprocal axes of the cell that is given, which may be a real instability or the interpolation's fault. There were 3 runs, in which the phonons' mesh, the k-points and the Fermi surface's mesh stood for supercells of the following widths. At 14, 41 and 101 Å, a calculated phonon was imaginary, at 1.5i meV. At 18, 37 and 110 Å, some phonons came out imaginary between the calculated wavevectors. At 23, 46 and 110 Å, the same happened. No larger mesh was tried, by our limits on a calculation's memory and time. For the linear response, the crystal was first relaxed again in PBEsol, where its volume is 1.9% smaller."]}, "run_times": {"this_property": ["PBEsol single point (4 atoms, 5×5×5 k-mesh): 5 s on 4 vCPUs (AMD EPYC).", "PBEsol relaxation, 2 runs (4 atoms): 7 s (8×8×8 k-mesh, 5 steps) and 8 s (15×15×15 k-mesh, 2 steps) on 4 vCPUs (AMD EPYC).", "PBEsol+SOC DFPT electron–phonon coupling with its ground state, Boltzmann resistivity and Eliashberg equations, stopped early after an imaginary phonon, 3 runs (4 atoms): from 16 min (9×9×9 k-mesh, 3×3×3 q-mesh) to 86 min (10×10×10 k-mesh, 5×5×5 q-mesh) on 60 vCPUs (AMD EPYC), summing to 2.2 h.", "Together these used 131 vCPU-hours."]}}